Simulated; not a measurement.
{"fragment": "cyclo[C(CH2CH3)(SiH3)CHCHCHCH]", "formula": "SiC7H12", "face": "CoSi₂(111)", "about": "Part of a network of reactions for the thermal atomic layer deposition of CoSi2 on itself. The slab was cut from the crystal at rev-vdW-DF2's lattice (a = 5.349 Å), and is 10.7 Å thick, with its lowest 50% of atoms held and Si outermost. In rev-vdW-DF2 it had the lowest surface energy of 18 endings of 9 low-index faces that aren't polar, each in its smallest cell, at chemical potentials midway between those of the film's equilibria with its two neighbouring solids. In rev-vdW-DF2's tests of this slab with Cl, CO and an adatom, a finer k-mesh than the energies' moved an energy of adsorption by up to 0.02 eV (1.6%), a wider cell (where the site was the same) by 0.01 eV (1.2%), and more held layers by 0.09 eV (7.5%), where the percentages are of those energies' mean size.", "method": "Plane-wave PAW DFT. rev-vdW-DF2 made the structures and vibrations, from starts that learned potentials proposed, and r²SCAN+rVV10, optB88-vdW and RPBE are single points on those structures. optB88-vdW is close kin to rev-vdW-DF2, so their agreement shows little, and RPBE has no dispersion, so it binds large fragments too weakly. A star marks what is adsorbed. Each fragment is alone in its cell on a clean face, where a film that grows is crowded and rough. Energies are electronic, with no zero-point energy unless they say so. The slab is Co36Si72, with its lowest 54 atoms held, in a cell of 1.12 nm² by 30 Å, with a dipole correction. Its k-mesh is 2×2 shifted for structures and 3×3 shifted for energies, which are extrapolated from a Gaussian smearing of 0.2 eV. Each energy had a search for lower electronic states. rev-vdW-DF2's also tested for a magnet, and the other methods have spin only where it found one. Free molecules and solids were relaxed in rev-vdW-DF2 too, in cells and meshes of their own, and each method has one cutoff for them and the slab. Atoms count as bonded within 1.22 times the sum of their covalent radii plus 0.1 Å, and hollows of different stacking aren't told apart. Wavenumbers are with the slab held still, so by the reduced mass the stretch of a bond to one of its atoms is too low, by up to about half where that atom is much the lighter.", "search": "The learned potential PET-MAD relaxed 112 starts, which were made by bringing the free molecule down onto the face, so a form that lies behind a barrier isn't among them. It then tried 96 changes to the lowest. Another learned potential relaxed 144 more starts. DFT relaxed 5 of the proposed structures.", "known_errors": ["Against 9 binding energies of H, O and small molecules on Ru, Rh and Ir, derived from measurements, the mean absolute error was 0.33 eV (29% of the mean size) in rev-vdW-DF2, 0.49 (43%) in r²SCAN+rVV10, 0.33 (29%) in optB88-vdW and 0.29 (25%) in RPBE. In rev-vdW-DF2, all of them were too strong. RPBE's error is mostly that of NH₃ and two alkanes, which it binds too weakly or not at all. In rev-vdW-DF2, 7 differences between them of over 0.2 eV (0.61 on average) were 25% off, and 100% had the right sign. So rev-vdW-DF2 missed our pass mark (0.2 eV and 25%, with differences under 50% off and 85% right in sign). Trends between faces are barely tested. No measured case had a halogen, a precursor or a large ligand, or was on Mo or a compound.", "A random 75 early fragments were searched again, about three times as hard and from another seed. In rev-vdW-DF2 that found a state over 0.1 eV lower (3% of a mean formation energy) in 6 of them, by at most 0.8 eV. The larger ones among them had had about 50 to 65 starts on PET-MAD, where later ones have 112."], "adsorption_energy_eV": {"reaction": "cyclo[C(CH2CH3)(SiH3)CHCHCHCH](g) → cyclo[C(CH2CH3)(SiH3)CHCHCHCH]*", "rev-vdW-DF2": -0.59, "r²SCAN+rVV10": -0.63, "optB88-vdW": -0.72, "RPBE": 0.38, "range": "1.10 eV, 190% of their mean size (0.13 eV without RPBE)", "signs": "differ, but only by RPBE's"}, "formation_energy_eV": {"reaction": "7 CH4(g) + SiH4(g) → cyclo[C(CH2CH3)(SiH3)CHCHCHCH]* + 10 H2(g)", "rev-vdW-DF2": 6.62, "r²SCAN+rVV10": 7.54, "optB88-vdW": 6.47, "RPBE": 8.71, "range": "2.24 eV, 31% of their mean size (1.07 eV without RPBE)", "signs": "agree"}, "desorption": {"about": "Whole, by detailed balance with an ideal gas, assuming that every collision sticks with no barrier, on 15 sites a nm². It may react sooner. The adsorbate's atoms vibrate harmonically on a rigid slab, with imaginary modes and those under 50 cm⁻¹ raised to that, which understates the entropy of what is loosely bound.", "°C": [200, 300, 400], "rev-vdW-DF2_zero_point_change_on_adsorbing_eV": 0.02, "free_energy_of_adsorption_at_10_Pa_eV": {"rev-vdW-DF2": [0.71, 0.97, 1.23], "r²SCAN+rVV10": [0.68, 0.94, 1.19], "optB88-vdW": [0.59, 0.85, 1.1]}, "log10_rate_constant_per_s": {"rev-vdW-DF2": [11.4, 12.4, 13.0], "r²SCAN+rVV10": [11.1, 12.0, 12.7], "optB88-vdW": [10.1, 11.3, 12.0], "range": [1.3, 1.1, 1.0]}, "unbound_at_this_structure_or_too_weakly_bound_for_a_rate_in": ["RPBE"]}, "in_rev-vdW-DF2": {"bonded": "no bond to the slab", "bonds_to_the_slab_Å": "none, and the nearest contact is 2.82 Å", "own_bonds_Å": {"C1–C5": 1.53, "C5–C8": 1.54, "C8–Si9": 1.95, "Si9–H10": 1.5, "Si9–H11": 1.49, "Si9–H12": 1.49, "C8–C13": 1.48, "C13–C15": 1.38, "C15–C17": 1.43, "C8–C19": 1.49, "C17–C19": 1.38}, "bader_charge_e": 0.03, "bader_charges_e": {"C1": 0.02, "C5": 0.05, "C8": -0.57, "Si9": 2.62, "C13": -0.07, "C15": -0.04, "C17": -0.03, "C19": -0.11}, "work_function_eV": {"clean": 5.15, "with_it": 4.7}, "largest_move_of_a_slab_atom_Å": 0.04, "wavenumbers_cm-1": "27 31 39 55 62 74 98 165 179 196 221 253 283 384 423 557 578 622 627 716 731 747 799 813 845 891 896 906 909 940 959 1016 1027 1050 1067 1078 1152 1187 1252 1272 1313 1367 1384 1410 1424 1441 1449 1501 2141 2155 2201 2914 2940 2944 2999 3012 3100 3108 3121 3130", "poses_and_their_eV_above_it_on_the_structures_mesh": [["no bond to the slab", 0.0], ["C to 1 Si (×2)", 0.15], ["C to 1 Si; C to 1 Co", 0.17]], "structure_Å": "C1 0.00 0.00 3.51; H2 0.08 -0.09 4.60; H3 0.46 -0.89 3.05; H4 0.61 0.86 3.20; C5 -1.45 0.14 3.04; H6 -1.46 0.18 1.93; H7 -2.02 -0.76 3.31; C8 -2.20 1.38 3.54; Si9 -2.50 1.23 5.46; H10 -3.19 -0.08 5.71; H11 -3.34 2.36 5.92; H12 -1.21 1.21 6.20; C13 -1.60 2.73 3.47; H14 -0.56 2.95 3.70; C15 -2.58 3.65 3.16; H16 -2.45 4.73 3.12; C17 -3.81 2.95 2.92; H18 -4.76 3.42 2.68; C19 -3.60 1.60 3.08; H20 -4.35 0.81 3.03"}, "run_times": ["a search for a fragment's poses with the learned potential PET-MAD (128 atoms): 970 s on 16 vCPUs (AMD EPYC).", "relaxations with a learned potential, and not DFT (128 atoms): 22 s on one shared H100.", "rev-vdW-DF2 relaxation of a slab, 6 runs (108 to 128 atoms): 32 to 1,040 s each on 16 vCPUs (AMD EPYC, Intel Xeon).", "rev-vdW-DF2 single point on a slab, with a search for lower electronic states, 3 runs (108 to 128 atoms): 27 to 1,134 s each on 16 vCPUs (AMD EPYC, Intel Xeon).", "r²SCAN+rVV10 single point on a slab, with a search for lower electronic states, 2 runs (108 to 128 atoms): 159 to 181 s each on 16 vCPUs (AMD EPYC).", "optB88-vdW single point on a slab, with a search for lower electronic states, 2 runs (108 to 128 atoms): 43 to 222 s each on 16 vCPUs (AMD EPYC, Intel Xeon).", "RPBE single point on a slab, with a search for lower electronic states, 2 runs (108 to 128 atoms): 38 to 159 s each on 16 vCPUs (AMD EPYC, Intel Xeon).", "rev-vdW-DF2 force constants of an adsorbate by finite differences in the DFT code, 4 runs (128 atoms): 432 to 1,278 s each on 16 vCPUs (AMD EPYC, Intel Xeon)."]}